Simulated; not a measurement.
{"fragment": "CHCHC", "formula": "C3H2", "face": "Al₃Ta(110)", "about": "Part of a network of reactions for the thermal atomic layer deposition of Al3Ta on itself. The slab was cut from the crystal at rev-vdW-DF2's lattice (a = 3.846, c = 8.550 Å), and is 8.1 Å thick, with its lowest 57% of atoms held and Al outermost. In rev-vdW-DF2 it had the lowest surface energy of 23 endings of 9 low-index faces that aren't polar, each in its smallest cell, at chemical potentials midway between those of the film's equilibria with its two neighbouring solids. In rev-vdW-DF2's tests of this slab with Cl, CO and an adatom, a finer k-mesh than the energies' moved an energy of adsorption by up to 0.01 eV (0.7%), a wider cell (where the site was the same) by 0.01 eV (0.6%), and more held layers by 0.04 eV (2.3%), where the percentages are of those energies' mean size.", "method": "Plane-wave PAW DFT. rev-vdW-DF2 made the structures and vibrations, from starts that learned potentials proposed, and r²SCAN+rVV10, optB88-vdW and RPBE are single points on those structures. optB88-vdW is close kin to rev-vdW-DF2, so their agreement shows little, and RPBE has no dispersion, so it binds large fragments too weakly. A star marks what is adsorbed. Each fragment is alone in its cell on a clean face, where a film that grows is crowded and rough. Energies are electronic, with no zero-point energy unless they say so. The slab is Al66Ta18, with its lowest 48 atoms held, in a cell of 1.40 nm² by 25 Å, with a dipole correction. Its k-mesh is 2×2 shifted for structures and 3×3 for energies, which are extrapolated from a Gaussian smearing of 0.2 eV. Each energy had a search for lower electronic states. rev-vdW-DF2's also tested for a magnet, and the other methods have spin only where it found one. Free molecules and solids were relaxed in rev-vdW-DF2 too, in cells and meshes of their own, and each method has one cutoff for them and the slab. Atoms count as bonded within 1.22 times the sum of their covalent radii plus 0.1 Å, and hollows of different stacking aren't told apart. Wavenumbers are with the slab held still, so by the reduced mass the stretch of a bond to one of its atoms is too low, by up to about half where that atom is much the lighter.", "search": "The learned potential PET-MAD relaxed 112 starts, which were made by docking it at random sites. It then tried 64 changes to the lowest. Another learned potential relaxed 144 more starts. DFT relaxed 3 of the proposed structures.", "known_errors": ["Against 9 binding energies of H, O and small molecules on Ru, Rh and Ir, derived from measurements, the mean absolute error was 0.33 eV (29% of the mean size) in rev-vdW-DF2, 0.49 (43%) in r²SCAN+rVV10, 0.33 (29%) in optB88-vdW and 0.29 (25%) in RPBE. In rev-vdW-DF2, all of them were too strong. RPBE's error is mostly that of NH₃ and two alkanes, which it binds too weakly or not at all. In rev-vdW-DF2, 7 differences between them of over 0.2 eV (0.61 on average) were 25% off, and 100% had the right sign. So rev-vdW-DF2 missed our pass mark (0.2 eV and 25%, with differences under 50% off and 85% right in sign). Trends between faces are barely tested. No measured case had a halogen, a precursor or a large ligand, or was on Mo or a compound.", "A random 75 early fragments were searched again, about three times as hard and from another seed. In rev-vdW-DF2 that found a state over 0.1 eV lower (3% of a mean formation energy) in 6 of them, by at most 0.8 eV. The larger ones among them had had about 50 to 65 starts on PET-MAD, where later ones have 112."], "first_starts_that_became_something_else_on_PET-MAD": {"cyclo[CCHCH]*": 17, "CHCCH*": 1}, "formation_energy_eV": {"reaction": "3 CH4(g) → CHCHC* + 5 H2(g)", "rev-vdW-DF2": 3.75, "r²SCAN+rVV10": 4.31, "optB88-vdW": 3.67, "RPBE": 4.64, "range": "0.97 eV, 24% of their mean size (0.64 eV without RPBE)", "signs": "agree"}, "in_rev-vdW-DF2": {"bonded": "C to 2 Al and 1 Ta; C to 2 Al", "bonds_to_the_slab_Å": {"C1–Al(s)": [2.0, 2.0], "C1–Ta(s)": [2.27], "C4–Al(s)": [2.09, 2.09]}, "own_bonds_Å": {"C1–C2": 1.41, "C2–H3": 1.1, "C2–C4": 1.44, "C4–H5": 1.1}, "bader_charge_e": -2.74, "bader_charges_e": {"C1": -1.61, "C2": -0.0, "H3": 0.02, "C4": -1.15, "H5": 0.01}, "work_function_eV": {"clean": 4.01, "with_it": 4.04}, "d_band_centre_of_the_bonded_atoms_when_clean_eV": 0.47, "largest_move_of_a_slab_atom_Å": 0.15, "wavenumbers_cm-1": "242 273 317 352 398 449 634 792 890 1028 1177 1205 1339 2935 2959", "poses_and_their_eV_above_it_on_the_structures_mesh": [["C to 2 Al and 1 Ta; C to 2 Al", 0.0], ["C to 2 Al and 1 Ta (×2); C to 1 Ta", 0.61]], "structure_Å": "C1 0.00 0.00 0.75; C2 0.00 -0.94 1.80; H3 0.01 -0.59 2.84; C4 0.00 -2.36 1.61; H5 0.00 -2.95 2.54; Ta(s) 0.00 -0.80 -1.37; Al(s) -1.41 1.27 0.11; Al(s) 1.41 1.26 0.11; Al(s) 1.37 -2.93 0.14; Al(s) -1.37 -2.93 0.14"}, "run_times": ["a search for a fragment's poses with the learned potential PET-MAD (89 atoms): 488 s on 16 vCPUs (Intel Xeon).", "relaxations with a learned potential, and not DFT (89 atoms): 18 s on one shared H100.", "rev-vdW-DF2 relaxation of a slab, 4 runs (84 to 89 atoms): 35 to 128 s each on 16 vCPUs (AMD EPYC, Intel Xeon).", "rev-vdW-DF2 single point on a slab, with a search for lower electronic states, 3 runs (84 to 89 atoms): 18 to 240 s each on 16 vCPUs (AMD EPYC).", "r²SCAN+rVV10 single point on a slab, with a search for lower electronic states, 2 runs (84 to 89 atoms): 126 to 134 s each on 16 vCPUs (AMD EPYC).", "optB88-vdW single point on a slab, with a search for lower electronic states, 2 runs (84 to 89 atoms): 29 to 46 s each on 16 vCPUs (AMD EPYC).", "RPBE single point on a slab, with a search for lower electronic states, 2 runs (84 to 89 atoms): 28 to 35 s each on 16 vCPUs (AMD EPYC).", "rev-vdW-DF2 force constants of an adsorbate by finite differences in the DFT code (89 atoms): 837 s on 16 vCPUs (Intel Xeon)."]}